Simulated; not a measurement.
{"property": "adsorption energy", "adsorbate": "MeOH", "adsorbate_name": "methanol", "adsorbate_formula": "CH4O", "surface": "a free monolayer of WSe₂", "series": ["Adsorption of water and the alcohols, ROH, on a free monolayer of WSe₂, changing the group R", "Adsorption of MeOH on layered materials, changing the material"], "definition": "The energy of the slab with one adsorbate, less those of the relaxed clean slab and the free adsorbate, so that a negative one means binding. It has no zero-point, thermal or spin–orbit term.", "method": "Plane-wave PAW DFT, with a dipole correction and Gaussian smearing of 0.01 eV, extrapolated to none. r²SCAN+rVV10 relaxed the slabs at a cutoff of 570 eV with a shifted 2×2 mesh. rev-vdW-DF2, RPBE-D3, HSE06-D3 and ωB97M-V are self-consistent single points on those structures, at 510 eV (570 for ωB97M-V). D3 is the dftd3 library's, with zero damping for RPBE and Becke–Johnson damping for HSE06. The free adsorbate is in a box, at Γ. The DFT code's cutoffs are the middle of a smooth edge, and its single points have its search for lower electronic states. The slab's runs have no spin, and that with the adsorbate was tested for a magnetic state.", "slab": "The sheet has the bulk crystal's lattice, and one atom is held so that it can't drift. Its cell has 32 Se and 16 W, and one adsorbate on one side, which is 0.66 per nm².", "search": "The learned potential PET-MAD with D3 proposed poses from 80 starts and 48 further moves. DFT took a few steps in 10 trials, and went on to relax 4. The search was for the whole molecule, and didn't look for its reactions, whose products may lie much lower. Starts were put in contact, so a barrier may lie between the gas and a structure here.", "known_errors": "Against 9 measured energies of hydrocarbons, N₂ and CO on graphite or graphene, r²SCAN+rVV10 passed our check. It missed them by 0.01 eV on average (3% of their mean), and changes between like cases by 0.02 eV (7%). The other methods' errors in the energies were 6% in rev-vdW-DF2 and 6% in RPBE-D3. No other layered crystal was checked, so this case counts as unchecked. In 76 adsorptions of molecules on silicon and, less often, its oxide and nitride, mostly weak ones, the mean differences from our values corrected to CCSD(T) were 8% (0.05 eV) for r²SCAN+rVV10, 10% for rev-vdW-DF2, 12% for ωB97M-V, 15% for RPBE-D3 and 17% for HSE06-D3. In 70 random cases, two searches that were at least as thorough as this one differed by over 0.05 eV in five (by up to 1.2 eV, or about 50%), and in a sixth only one of them found a minimum with the molecule whole. So a lower structure is missed in a few per cent or more. In 25 cases, 1.3 to 2 times the area moved the energy by 0.02 eV on average (1%), and 0.19 at most. In 27 cases on nine crystalline faces, a slab half as thick again moved it by 0.01 eV on average (1%) and 0.08 at most, but on rutile TiO₂(110) the thickness moved it by up to 0.3 eV (12%).", "adsorption_energy_eV": {"r²SCAN+rVV10": -0.23, "rev-vdW-DF2": -0.2, "RPBE-D3": -0.23, "HSE06-D3": -0.28, "ωB97M-V": -0.26}, "agreement": "The 5 functionals agree on the sign. They span 0.08 eV, or 35% of r²SCAN+rVV10's value.", "in_r²SCAN+rVV10": {"geometry": {"about": "A bond here is a distance within 0.4 Å of the sum of two covalent radii, or 0.3 Å with H.", "binding": "No atom of it is within bonding distance of the surface, and it has no ordinary hydrogen bond.", "pair_that_comes_nearest_to_a_bond_ang": {"adsorbate O to surface Se": 3.33}, "height_of_its_lowest_O_over_the_outermost_Se_ang": 2.81, "its_most_changed_bonds_free_and_adsorbed_ang": {"C–H": [[1.088, 1.09], [1.095, 1.096], [1.095, 1.095]], "C–O": [[1.42, 1.421]], "O–H": [[0.96, 0.961]]}, "largest_move_in_the_slab_but_for_H_ang": {"Se": 0.01}, "shortest_distance_to_its_periodic_images_ang": 10.51}, "parts_of_the_energy_eV": {"straining_the_slab": 0.0, "straining_the_adsorbate": 0.0, "joining_the_two_in_those_shapes": -0.23}, "rVV10's_term_within_the_whole_eV": -0.14, "bader_charges_e": {"net_on_the_adsorbate's_atoms": -0.01}, "dipole_of_the_free_adsorbate_debye": 1.6, "shift_of_the_vacuum_level_on_adsorption_eV": -0.15, "vibrations": {"about": "Harmonic and unscaled. The slab is fixed. Modes against the surface are rough, and those under 100 cm⁻¹ aren't listed.", "free_per_cm": [3829, 3113, 3035, 2982, 1507, 1494, 1472, 1373, 1172, 1082, 1041, 301], "adsorbed_per_cm": [3808, 3103, 3036, 2976, 1501, 1485, 1466, 1366, 1167, 1077, 1032, 304, 105], "change_of_zero_point_energy_on_adsorption_eV": 0.02}, "other_relaxed_structures": [{"binding": "No atom of it is within bonding distance of the surface. It donates 1 hydrogen bond.", "energy_from_the_same_zero_eV": -0.22}], "structure": {"about": "In Å, from the slab's nearest atom, with z along the outward normal.", "cell_ang": [[13.2, 0.0, 0.0], [-6.6, 11.431, 0.0], [0.0, 0.0, 20.0]], "adsorbate": ["C 1.75 -0.44 3.32", "O 1.75 0.89 2.82", "H 1.43 -0.48 4.36", "H 1.10 -1.10 2.72", "H 2.77 -0.80 3.24", "H 0.85 1.22 2.83"], "nearest_atoms_of_the_slab": ["Se 0.00 0.00 0.00", "Se 1.65 -2.86 0.00", "Se 3.30 0.00 0.00", "Se 1.65 2.86 0.00", "Se -1.65 2.86 0.00", "Se -1.65 -2.86 0.00", "Se 4.95 -2.86 0.00", "W 1.65 0.95 -1.66", "W 0.00 -1.91 -1.66", "Se 4.95 2.85 0.00"]}}, "orbital_levels_from_the_vacuum_eV": {"about": "A thin slab's edges differ from a thick crystal's, and may be those of either face. An empty level within 1.2 eV of the vacuum is left out.", "r²SCAN+rVV10": {"clean_slab_over_the_whole_zone": {"highest_filled": -5.35, "lowest_empty": -3.65}, "free_adsorbate": {"highest_filled": -6.6}, "clean_slab_on_the_mesh": {"highest_filled": -5.4, "lowest_empty": -3.58}, "with_the_adsorbate_on_the_mesh": {"highest_filled": -5.25, "lowest_empty": -3.42, "shares_of_those_on_the_adsorbate": [0.0, 0.0]}}, "HSE06": {"clean_slab_over_the_whole_zone": {"highest_filled": -5.48, "lowest_empty": -3.44}, "free_adsorbate": {"highest_filled": -7.58}, "clean_slab_on_the_mesh": {"highest_filled": -5.54, "lowest_empty": -3.36}, "with_the_adsorbate_on_the_mesh": {"highest_filled": -5.39, "lowest_empty": -3.21, "shares_of_those_on_the_adsorbate": [0.0, 0.0]}}}, "runs_below": "They are those on the slab with its adsorbate, and any that ran out of memory. The references' had like inputs, and are left out with their warnings. The first steps were stopped after six on purpose, which the DFT code can call a failure.", "run_times": ["search for poses with the learned potential PET-MAD-S 1.6.0 and D3 (54 atoms): 544 s on 16 vCPUs (AMD EPYC).", "r²SCAN+rVV10 first steps from several poses in the DFT code, 3 runs (54 atoms): 420 to 697 s each on 8 vCPUs (AMD EPYC).", "r²SCAN+rVV10 relaxation, 4 runs (54 atoms): 69 to 469 s each on 8 vCPUs (AMD EPYC).", "r²SCAN+rVV10 forces at displaced structures, for vibrations, in the DFT code (54 atoms): 2,371 s on 8 vCPUs (AMD EPYC).", "r²SCAN+rVV10 single point, 3 runs (54 atoms): 720 to 1,135 s each on 8 vCPUs (AMD EPYC).", "rev-vdW-DF2 and RPBE single points (54 atoms): 104 s on 8 vCPUs (AMD EPYC).", "HSE06 single point (54 atoms): 25 s on one H200.", "ωB97M-V single point (54 atoms): 57 s on one H100."]}